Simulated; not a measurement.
{"formula": "BaSr2ThSe7", "space_group": "Imm2", "property": "electric field gradients and quadrupole couplings", "method": {"name": "r²SCAN+rVV10", "program": "dft", "known_error": "In our tests on 74 crystals, 83 quadrupole couplings of various elements lay typically 10% from the measured ones, and within 25% four times in five, though small ones can be far off."}, "notes": ["The gradients are for atoms at rest. Vzz is the tensor's principal value of largest size. A coupling is the size of eQVzz/h, for the isotope's tabulated quadrupole moment Q (Stone, IAEA, INDC(NDS)-0833, 2021). A site's number counts its element's sites in the structure's order.", "Spin–orbit coupling is left out, which can move the gradients at and beside Th. In our tests it moved some heavy elements' by next to nothing, and Bi's in Bi₂Se₃ by over half.", "We haven't compared a gradient at Th with measurement, so the known error doesn't cover it.", "The remaining notes are on the crystal's structure and ground state.", "The gap in r²SCAN+rVV10 is typically 20 to 30% too narrow, by our tests."], "caution": "Some of these results are doubtful; see the notes after them.", "structure": {"cell": {"a": 5.796, "b": 12.155, "c": 9.351}, "sites": [["Ba", "2a", 0, 0, 0], ["Sr", "4d", 0, 0.263, 0.2925], ["Th", "2b", 0, 0.5, 0.9034], ["Se", "2a", 0, 0, 0.3474], ["Se", "4c", 0.295, 0, 0.6999], ["Se", "4d", 0, 0.2632, 0.9474], ["Se", "4d", 0, 0.4018, 0.6042]], "relaxed_in": "r²SCAN+rVV10", "starting_structure": "a calculated one, made by putting other elements into a structure from the Materials Project or the Crystallography Open Database and relaxing it with the learned potential PET-OMat"}, "values": {"sites": {"Ba": {"Vzz_1e21_V_per_m2": -2.19, "asymmetry": 0.96, "Vzz_axis": "along b (towards a neighbouring Se)", "isotope": "137Ba", "quadrupole_coupling_size_MHz": 12.5, "highest_NQR_line_MHz": 7.15}, "Sr": {"Vzz_1e21_V_per_m2": 1.9, "asymmetry": 0.56, "isotope": "87Sr", "quadrupole_coupling_size_MHz": 14.0, "highest_NQR_line_MHz": 2.28}, "Th": {"Vzz_1e21_V_per_m2": -13.1, "asymmetry": 0.57, "isotope": "229Th", "quadrupole_coupling_size_MHz": 982, "highest_NQR_line_MHz": 279}, "Se1": {"Vzz_1e21_V_per_m2": -3.92, "asymmetry": 0.71}, "Se2": {"Vzz_1e21_V_per_m2": 58.3, "asymmetry": 0.09}, "Se3": {"Vzz_1e21_V_per_m2": -3.75, "asymmetry": 0.59}, "Se4": {"Vzz_1e21_V_per_m2": 56.8, "asymmetry": 0.12}}}, "ground_state": {"method": "r²SCAN+rVV10", "program": "dft", "energy_above_hull_meV_per_atom": 43, "magnetic_order": "none"}, "notes_on_the_results": {"notes": ["Where the asymmetry is near 1, Vzz's sign and axis say little."]}, "run_times": {"this_property": ["r²SCAN+rVV10 single point with electric field gradients (11 atoms, 135 k-points): 53 s on 4 vCPUs (Intel Xeon)."]}}